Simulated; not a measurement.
{"material": "amorphous Ge₄₂Ti₂₇Nb₁₉Hf₁₂ oxide", "nominal_atomic_percent": {"Ge": 13.57, "Hf": 3.88, "Nb": 6.14, "O": 67.69, "Ti": 8.72}, "how_its_cells_were_made": "The learned potential PET-MAD-S 1.6 cooled 6 melts of about 100 atoms (starting temperature 3200 to 3900 K) at 71 to 86 K/ps, with its pressure corrected to DFT's, to 45% of their starting temperature, and then to 300 K in a few ps. VASP, in r²SCAN+rVV10 without spin, then relaxed each glass's atoms and volume at 0 K. Springs kept the hot anions from pairing. So fast a quench leaves more disorder than a real glass has, and the composition may really crystallise or unmix.", "cell": "Number 2 of 6. One cell's values scatter about the glass's.", "atoms_in_the_cell": {"Ge": 13, "Hf": 4, "Nb": 6, "O": 67, "Ti": 9}, "structure": {"method": "A learned potential's quench, last relaxed in r²SCAN+rVV10 by our DFT code.", "cubic_cell_side_angstrom": 11.271, "positions_angstrom": {"Ge": [[7.27, 6.77, 6.16], [10.65, 10.55, 2.3], [5.27, 3.75, 3.97], [4.22, 2.81, 8.22], [1.57, 4.22, 1.24], [7.68, 10.83, 2.17], [2.53, 10.39, 9.59], [6.12, 8.91, 3.85], [1.53, 3.81, 9.38], [5.48, 5.41, 11.15], [7.17, 8.12, 0.61], [10.15, 2.23, 8.95], [5.43, 9.35, 9.53]], "Hf": [[2.76, 5.06, 6.12], [2.27, 0.38, 6.07], [3.95, 6.69, 2.71], [4.06, 8.42, 6.14]], "Nb": [[10.27, 8.32, 10.78], [0.43, 8.74, 5.0], [10.92, 10.29, 7.59], [2.34, 7.09, 11.08], [6.03, 2.34, 1.02], [7.46, 6.25, 2.7]], "O": [[3.87, 10.4, 6.49], [1.59, 2.54, 1.08], [9.12, 10.45, 7.0], [4.69, 7.85, 4.33], [5.59, 6.54, 6.55], [4.85, 2.64, 2.69], [0.07, 3.01, 9.98], [5.85, 5.74, 9.47], [7.46, 3.23, 1.31], [4.14, 6.29, 0.61], [0.93, 0.01, 2.23], [3.25, 6.49, 9.51], [5.99, 7.87, 2.24], [2.44, 8.84, 10.43], [6.81, 3.43, 4.74], [7.62, 9.82, 3.59], [10.82, 0.7, 8.44], [1.8, 4.87, 10.85], [2.89, 2.69, 9.37], [6.29, 1.06, 10.84], [0.43, 10.77, 5.88], [6.89, 6.07, 0.72], [4.27, 10.68, 9.55], [9.99, 3.07, 5.02], [3.1, 6.84, 6.94], [11.0, 8.46, 6.69], [10.67, 9.28, 9.27], [1.7, 0.2, 10.64], [6.43, 0.75, 2.23], [4.09, 4.49, 7.68], [10.01, 3.32, 7.61], [6.12, 9.59, 5.82], [6.77, 0.5, 7.28], [7.26, 7.3, 4.44], [8.57, 1.81, 9.53], [1.34, 4.45, 7.74], [0.95, 4.64, 5.18], [2.36, 7.5, 1.68], [8.64, 5.06, 3.44], [5.68, 8.3, 10.86], [1.75, 10.43, 8.03], [3.76, 0.65, 1.45], [5.06, 3.74, 0.05], [2.71, 4.9, 2.4], [9.27, 0.33, 2.15], [6.94, 10.14, 9.04], [4.89, 10.13, 3.35], [3.93, 1.55, 7.01], [2.96, 0.69, 4.29], [5.56, 5.32, 3.09], [0.22, 4.89, 2.14], [2.25, 8.89, 5.18], [0.19, 7.1, 4.08], [5.85, 2.56, 8.72], [5.6, 1.1, 4.72], [1.2, 2.07, 6.4], [4.87, 8.33, 8.2], [7.54, 9.86, 0.74], [3.98, 3.89, 5.09], [10.58, 9.44, 0.92], [8.51, 7.79, 10.62], [8.5, 7.51, 1.9], [10.58, 9.64, 3.76], [8.33, 5.38, 6.2], [0.37, 7.04, 10.86], [2.76, 6.24, 4.35], [7.89, 8.03, 7.19]], "Ti": [[5.32, 0.31, 6.21], [1.11, 5.63, 3.6], [4.61, 6.31, 8.31], [4.48, 0.58, 3.22], [2.05, 0.81, 1.04], [7.48, 9.8, 7.21], [8.48, 4.05, 4.96], [6.92, 1.14, 9.18], [0.03, 3.36, 6.3]]}}, "density": {"method": "The volume that VASP's r²SCAN+rVV10 gave after the learned potential's quench.", "known_error": "It was 4% from the measured density (root mean square) in 45 oxide glasses and dense films.", "g_per_cm3": 4.31}, "thermal_conductivity": {"method": "Calculated by the harmonic theory of Allen and Feldman, in r²SCAN+rVV10 without spin, by our plane-wave PAW DFT code. That relaxed the cell's atoms again at its volume, to 0.003 eV/Å, and found its force constants by perturbation theory, at 500 eV and Γ. They were interpolated to 4×4×4 wavevectors, with the long-ranged forces of the Born charges. A mode's diffusivity sums its couplings to the others by the heat flux, and we gave that sum's delta function a Gaussian's standard deviation of 1.2 meV, which is four spacings of the lower half of the modes. The modes have Bose–Einstein statistics, and the structure is frozen at every temperature. Anharmonicity, the long free paths of sound waves, any electrons' heat and a film's interfaces are left out.", "known_error": "It usually reads low, and it failed its check on films. For about 55 bulk oxide glasses at room temperature, it gave a median 0.8 of the measured value, and 0.65 to 1.1 for eight in ten. About a quarter of those were measured as diffusivities, which we multiplied by our own heat capacities. For 19 oxide and nitride films the median was 0.8 too, but that range was 0.5 to 1.6, and it predicted the changes between one laboratory's films no better than assuming none. In–Zn and In–Ga–Zn oxides read 0.45 to 0.75, and no oxide of Hf or Zr could be checked. Other temperatures are nearly unchecked, and the cold values can be much lower still, as Si₃N₄'s was at 100 K.", "at_300_k_w_per_m_k": 0.666, "along_x_y_and_z_at_300_k_w_per_m_k": [0.63, 0.674, 0.693], "by_temperature_w_per_m_k": {"100 K": 0.363, "150 K": 0.481, "200 K": 0.562, "250 K": 0.621, "300 K": 0.666, "400 K": 0.725, "500 K": 0.761, "600 K": 0.784}}, "dielectric_response": {"method": "Perturbation theory in r²SCAN+rVV10 by our DFT code, on a shifted 2×2×2 mesh, with the ions' part from the harmonic modes at Γ. One soft mode can dominate that part in a cell.", "known_error": "These weren't themselves checked against measurements. In 356 oxide cells both constants were a median 2% above those of a method in VASP, whose static constant erred by about 25% against measured oxides. That one was 1.6 to 1.8 times too high for five of nine films with much La or Zr, and only 0.4 to 0.6 of the four highest measured constants, those of Nb₂O₅, SrTa₂O₆, LaLuO₃ and a bismuth borate.", "electronic_dielectric_constant": 3.63, "static_dielectric_constant": 11.4, "mean_born_charges_e": {"Ge": 3.81, "Hf": 4.91, "Nb": 5.64, "O": -2.15, "Ti": 4.55}}, "run_times": ["r²SCAN+rVV10 relaxation, perturbation theory with a field and Allen–Feldman sums in our DFT code (99 atoms): 685 s on 16 vCPUs (AMD EPYC)."]}